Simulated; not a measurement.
{"formula": "Sc2InN", "space_group": "R-3m", "property": "orbital make-up of the electronic states", "method": {"name": "r²SCAN, with Löwdin's projections of the states", "program": "our DFT code", "known_error": "In our tests on 61 crystals, our DFT code and VASP agreed within 0.05 eV on a centre and 1 point on a share nine times in ten, but another choice of orbitals often changes a share by 10 to 60% of itself, and typically moves a centre by 0.1 eV, or by 0.3 for an early metal's d and 0.7 for a metal's p."}, "notes": ["Our DFT code projects the states on free atoms' orbitals, made orthogonal by Löwdin's method, and our own script averages over energy, so counts and shares are approximate.", "A shell's centre is the mean energy of the middle 80% of its filled states, over all its element's atoms, and its marks are the means around their 10% and 90% points. Its count includes its share of the bonds, so a formally empty shell has one too.", "What a shell has below the lowest energy that is counted, as in the 2s bands of N, O and F, is left out, so its count can be short.", "Energies are from the Fermi level, and states are counted down to −12 eV, or −17 for In 5s. A shell may have gaps between its marks, so its centre is a mean and needn't be a level. Weight in a distant band can pull a mark far out, and the centre too.", "Densities of states are of both spins, and are converged to about 5%, except beside narrow peaks and in dips. Those at the Fermi level are averaged over about 0.1 eV, so beside a steep edge they take in its tail.", "The rest of the states lies in shells that aren't named, such as most elements' outer s, or in no orbital, as between the atoms. Most metals' empty p shells aren't projected on, so their neighbours' counts and shares take in part of that weight.", "The d shell of Sc is wide enough to take in part of the neighbours' states, so its weight in the filled states and at the Fermi level can be too high.", "These states are calculated without spin–orbit coupling, which would split In 5p."], "values": {"filled_shells": {"Sc 3d": {"electrons_per_atom": 1.6, "centre_eV": -2.37, "lower_mark_eV": -4.9, "upper_mark_eV": -0.2}, "In 5s": {"electrons_per_atom": 1.2, "centre_eV": -5.27, "lower_mark_eV": -8.1, "upper_mark_eV": -2.1}, "In 5p": {"electrons_per_atom": 2.3, "centre_eV": -2.31, "lower_mark_eV": -6.3, "upper_mark_eV": -0.6}, "N 2p": {"electrons_per_atom": 4.2, "centre_eV": -4.15, "lower_mark_eV": -5.1, "upper_mark_eV": -3.5}}, "states_at_the_fermi_level_per_eV_per_atom": 0.51, "mean_states_per_eV_per_atom_in_ranges_from_the_fermi_level": {"−1.5 to 0 eV": 0.47, "−0.3 to 0 eV": 0.56, "0 to 0.3 eV": 0.46, "0 to 1.5 eV": 0.41}, "shares_at_the_fermi_level_percent": {"Sc 3d": 79, "In 5p": 14, "In 5s": 2, "N 2p": 2, "the rest": 4}, "states_at_the_fermi_level_per_eV_per_atom_of_its_element": {"Sc 3d": 0.8, "In 5s": 0.037, "In 5p": 0.28, "N 2p": 0.036}}, "structure": {"cell": {"a": 3.268, "c": 22.213}, "sites": [["Sc", "6c", 0, 0, 0.2207], ["In", "3a", 0, 0, 0], ["N", "3b", 0, 0, 0.5]], "relaxed_in": "r²SCAN", "starting_structure": "a calculated one from the Alexandria database"}, "ground_state": {"method": "r²SCAN", "program": "our DFT code", "energy_above_hull_meV_per_atom": 44, "magnetic_order": "none"}, "notes_on_the_results": {"notes": ["Within 1.5 eV of the Fermi level the density of states, per eV and atom and averaged over about 0.1 eV, is highest (0.71) at −0.70 eV. It stays above half of that from −0.93 to −0.53 eV. Within 1.5 eV of the Fermi level it is lowest (0.22) at +0.80 eV."]}, "run_times": {"this_property": ["Our DFT code, r²SCAN single point with density of states (4 atoms, 13×13×13 k-mesh, 23×23×23 k-mesh for the density of states): 10 s on 16 vCPUs (AMD EPYC)."]}}